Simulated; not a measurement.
{"formula": "Cu2Al2Se3S", "space_group": "C2", "property": "Pockels effect", "method": {"name": "r²SCAN perturbation theory for χ⁽²⁾, the Raman tensors, the Born charges and the vibrations at Γ, in a clamped cell at 0 K and at low optical frequency", "program": "The DFT code for χ⁽²⁾, the Raman tensors and the refractive indices, 0.2.0 for the vibrations, the Born charges and the clamped permittivity, and 0.2.0 for the crystal's structure, with our own scripts for combining those by Veithen, Gonze and Ghosez's formula", "known_error": "In our tests on ten bulk crystals with gaps over 1.5 eV in r²SCAN, a main entry was typically 16% from the measured one and 0.6 to 1.3 times it, but three or four times off against films of AlN and GaN, and other entries were rougher."}, "notes": ["r is in Voigt's notation, with x along a, y along b and z normal to both. Symmetry gives the entries that aren't listed, and all change sign in the inverted crystal.", "Each largest value is over all polarisations of the light and directions of the field. The field's sense, which isn't given, is the one that makes r positive, and its parts' signs follow that.", "A field E changes the refractive index n by −n³rE/2.", "Where copper's 3d shell is filled, it lies too high in r²SCAN, which tends to make the gap far too narrow, so the electrons' response may be several times too large.", "The electrons' and the ions' parts are given for the six largest entries only.", "The remaining notes are on the crystal's structure and ground state.", "r²SCAN puts Cu's and Ag's filled d levels too high, so such a compound's gap is typically 0.6 to 1.1 eV too narrow, and can close."], "values": {"largest_r_pm_per_V": 0.78, "largest_n3r_pm_per_V": 13.8, "largest_n3r_over_the_permittivity_along_the_field_pm_per_V": 1.57, "of_the_largest_r": {"light_polarised": "at θ = 50° from z and φ = 59° from x", "field": "at θ = 39° from z and φ = 61° from x", "electrons_part_pm_per_V": 0.2, "ions_part_pm_per_V": 0.58, "clamped_permittivity_along_the_field": 8.75, "vibrations_that_give_most": [{"frequency_cm-1": 279, "part_pm_per_V": 0.24, "kinetic_energy": "85% on S and 12% on Cu"}, {"frequency_cm-1": 185, "part_pm_per_V": 0.12, "kinetic_energy": "66% on Se and 34% on Cu"}, {"frequency_cm-1": 162, "part_pm_per_V": 0.11, "kinetic_energy": "49% on Se, 37% on Cu and 11% on Al"}]}, "r_pm_per_V": {"r63": -0.51, "r52": -0.45, "r43": -0.41, "r41": -0.39, "r12": 0.36, "r32": -0.34, "r22": -0.26, "r61": 0.17}, "electrons_parts_pm_per_V": {"r63": -0.1, "r52": -0.1, "r43": 0.04, "r41": -0.1, "r12": -0.25, "r32": 0.04}, "ions_parts_pm_per_V": {"r63": -0.41, "r52": -0.35, "r43": -0.45, "r41": -0.28, "r12": 0.61, "r32": -0.38}, "refractive_indices_for_light_polarised": {"at θ = 83° from z and φ = 180° from x": 2.574, "along b": 2.597, "at θ = 7° from z and φ = 0° from x": 2.61}}, "structure": {"cell": {"a": 12.183, "b": 5.519, "c": 5.516, "beta": 116.53}, "sites": [["Cu", "4c", 0.1179, 0, 0.8518], ["Al", "4c", 0.1226, 0.4793, 0.3786], ["Se", "2a", 0, 0.7332, 0], ["Se", "4c", 0.2502, 0.734, 0.7502], ["S", "2b", 0, 0.2471, 0.5]], "relaxed_in": "r²SCAN", "starting_structure": "a calculated one from the Open Quantum Materials Database"}, "ground_state": {"method": "r²SCAN", "program": "dft", "energy_above_hull_meV_per_atom": 4, "magnetic_order": "none"}, "notes_on_the_results": {"notes": ["The electrons' response keeps r²SCAN's own gap, which is about 1.7 eV on its k-mesh, though a mesh can miss the band edges. The cell is clamped, as above its acoustic resonances, so the part that a piezoelectric strain adds is left out.", "The product n³r is largest for about the same light and field as r.", "The ratio of n³r to the clamped permittivity along the field is largest for about the same light and field as r.", "The structure was relaxed with older ones. The vibrations and the Born charges have the older ones too."]}, "run_times": {"this_property": ["r²SCAN DFPT Γ-point phonons, permittivity and Born charges with their ground state (8 atoms, 96 k-points, 192-point k-mesh for the field's response in a reduced basis): 6.2 min on 16 vCPUs (AMD EPYC).", "r²SCAN DFPT Raman tensors and χ⁽²⁾ with their ground state (8 atoms, 4×4×4 k-mesh, further k-points of its own for the field's response): 4.2 min on 16 vCPUs (Intel Xeon).", "Together these used 2.8 vCPU-hours."]}}